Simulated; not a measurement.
{"formula": "Ba2MgGa", "space_group": "Cmcm", "property": "Bader charges", "method": {"name": "r²SCAN, with Bader's analysis of the density", "program": "our DFT code", "known_error": "In our tests on over 100 crystals, our DFT code's and VASP's mean charges of an element differed by 0.01 e in the median, and by about 0.3 e at most, in perchlorates, where our DFT code's match a calculation with all the electrons."}, "notes": ["A Bader charge is not an oxidation state: in a salt it's usually smaller, and in an alloy it also counts how the atoms share the space.", "Our own script averages the atoms' charges, and gives any maximum of the density on a bond between two like atoms of a non-metal or metalloid to those atoms.", "Electrons between the atoms, as in an electride, count as an atom's unless the density has a maximum there."], "caution": "The crystal's structure or ground state is in some doubt; see the notes after the results.", "structure": {"cell": {"a": 10.593, "b": 8.633, "c": 6.153}, "sites": [["Ba", "8g", 0.1703, 0.3608, 0.25], ["Mg", "4a", 0, 0, 0], ["Ga", "4c", 0, 0.7223, 0.25]], "relaxed_in": "r²SCAN", "starting_structure": "a calculated one from the Alexandria database"}, "values": {"mean_charges_e": {"Ba": 0.94, "Mg": 0.53, "Ga": -2.41}, "mean_basin_volumes_Å3": {"Ba": 33.7, "Mg": 22.7, "Ga": 50.6}}, "ground_state": {"method": "r²SCAN", "program": "our DFT code", "energy_above_hull_meV_per_atom": 0, "magnetic_order": "ferromagnetic"}, "notes_on_the_results": {"notes": ["The remaining notes are on the crystal's structure and ground state.", "DFT often gives a metal weak moments that the real one lacks, so this one's may not be real."]}, "run_times": {"this_property": ["Our DFT code, r²SCAN single point with Bader charges, 2 runs (8 atoms, 336 k-points, spin-polarised): 35 to 47 s each on 16 vCPUs (AMD EPYC)."]}}